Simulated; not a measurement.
{"formula": "MgInRhO4", "space_group": "P4_122", "property": "spin–orbit splittings at the band edges", "method": {"name": "r²SCAN with spin–orbit coupling", "program": "dft", "known_error": "In our tests on 11 semiconductors with no atom heavier than tellurium, r²SCAN's split-off energies were typically 5% under the measured ones (in Carrier and Wei, arXiv:cond-mat/0403409), while its gaps are usually too narrow, and its spin splittings have had only one test against measurement (Sakano et al., arXiv:1205.3005)."}, "notes": ["The bands, and so the gap, were made self-consistent with spin–orbit coupling, with no atom moved.", "Coordinates of k are in the reciprocal axes of the conventional cell.", "The remaining notes are on the crystal's structure and ground state.", "The gap of an oxide of Zn, Cd, In or tetravalent Sn in r²SCAN is often half the real one."], "caution": "Some of these results are doubtful; see the notes after them.", "structure": {"cell": {"a": 6.128, "c": 8.687}, "sites": [["Mg", "4a", 0, 0.2445, 0], ["In", "4c", 0.2524, 0.2524, 0.375], ["Rh", "4b", 0.5, 0.2461, 0], ["O", "8d", 0.0214, 0.253, 0.7613], ["O", "8d", 0.2516, 0.4725, 0.9852]], "relaxed_in": "r²SCAN", "starting_structure": "a calculated one from the Open Quantum Materials Database"}, "values": {"r²SCAN_gap_without_the_coupling_eV": 1.3, "r²SCAN_gap_with_the_coupling_eV": 1.29, "valence_top_at": "near k = (0.5, 0.5, 0.08)", "conduction_bottom_at": "Γ", "valence_spin_splitting_meV": 8, "valence_spin_splitting_coefficient_α_eV_Å": 0.07, "conduction_spin_splitting_meV": 0, "conduction_spin_splitting_coefficient_α_eV_Å": "under 0.05"}, "ground_state": {"method": "r²SCAN", "program": "dft", "energy_above_hull_meV_per_atom": 9, "magnetic_order": "none"}, "notes_on_the_results": {"notes": ["r²SCAN's gap with the coupling, 1.29 eV, is well under HSE06's with spin–orbit coupling, 2.62, which can make the spin splittings many times too large.", "Without the coupling, neither edge is a threefold level that lies clear of the other bands, so no split-off energy is given.", "Spins at the valence edge: the band's two branches lie 7.9 meV apart. The edge lies 0.060 Å⁻¹ from M, where time reversal makes them meet, and 1.7 meV higher than the band there. Near M they part by 2αk, with a linear coefficient α of 0.07 eV Å along [0 0 1] and under 0.05 across it. The spins point towards the point or away from it, in a radial pattern. Their component along any one axis makes up at most 83% of their squared length, with each direction of k weighted by its splitting squared. Rashba's pattern makes up 0% of the spins' squared length, with the same weights.", "Spins at the conduction edge: the band's two branches lie within 1 meV of each other. Near Γ they have no splitting that is linear in k, or one with a coefficient under 0.05 eV Å."]}, "run_times": {"this_property": ["r²SCAN+SOC single point with band energies (28 atoms, 36 k-points, with a search for the band edges over many further k-points): 71 s on 16 vCPUs (AMD EPYC)."]}}